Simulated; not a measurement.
{"formula": "La4AgAu3", "space_group": "Pmm2", "property": "plasma frequency and Fermi velocity", "method": {"name": "r²SCAN", "program": "The DFT code and BoltzTraP2 26.3.1", "known_error": "In our tests on 28 metals, its plasma frequencies missed the measured ones by 13% in the median and were mostly too high, most of all in the magnets Fe and FeSn, at 1.7 and 2.6 times the measured."}, "notes": ["BoltzTraP2 interpolated the bands from 424 irreducible k-points. The sums over the Fermi surface are at 300 K, without spin–orbit coupling. The plasma frequency is Drude's, unscreened. All electrons are taken to have one mean free path λ, which isn't calculated. Correlations that make electrons heavier are left out."], "values": {"plasma_frequency_eV": 3.62, "rms_fermi_velocity_1e5_m_per_s": 4.74, "resistivity_times_mean_free_path_1e-16_ohm_m2": 18.8, "lowest_plasma_frequency_eV": 3.35, "highest_plasma_frequency_eV": 3.86, "resistivity_times_mean_free_path_along_best_axis_1e-16_ohm_m2": 16.5, "resistivity_times_mean_free_path_along_worst_axis_1e-16_ohm_m2": 21.9}, "structure": {"cell": {"a": 4, "b": 4.832, "c": 11.572}, "sites": [["La", "1a", 0, 0, 0], ["La", "1b", 0, 0.5, 0.2663], ["La", "1c", 0.5, 0, 0.493], ["La", "1d", 0.5, 0.5, 0.7676], ["Ag", "1a", 0, 0, 0.7126], ["Au", "1b", 0, 0.5, 0.5482], ["Au", "1c", 0.5, 0, 0.219], ["Au", "1d", 0.5, 0.5, 0.0451]], "relaxed_in": "r²SCAN", "starting_structure": "a calculated one from the Alexandria database"}, "ground_state": {"method": "r²SCAN", "program": "dft", "energy_above_hull_meV_per_atom": 2, "magnetic_order": "none"}, "notes_on_the_results": {"notes": ["The plasma frequency is 3.86 eV along a, 3.61 along b and 3.35 along c, with a root mean square of 3.62. On their own k-mesh, these sums have 0.62 states per eV and atom at the Fermi level.", "The resistivity times λ is 16.5 × 10⁻¹⁶ Ω m² along a, 18.8 along b and 21.9 along c, with a harmonic mean of 18.8."]}, "run_times": {"this_property": ["r²SCAN single point with band energies (8 atoms, 210 k-points, bands at 70 k-points): 43 s on 4 vCPUs (AMD EPYC).", "r²SCAN single point with band energies, 4 runs (8 atoms, 210 k-points): from 18 s (bands at 177 k-points) to 42 s (bands at 320 k-points) on 16 vCPUs (AMD EPYC), summing to 2.1 min.", "BoltzTraP2, band interpolation and Boltzmann transport, 3 runs (8 atoms, 8 bands): from 5 s (70 irreducible k-points) to 7 s (424 irreducible k-points) on 4 vCPUs (AMD EPYC), summing to 18 s.", "Together these used 38 vCPU-minutes."]}}